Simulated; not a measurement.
{"formula": "Ba2AlSbSe5", "space_group": "Cmc2_1", "property": "Bader charges", "method": {"name": "r²SCAN+rVV10, with Bader's analysis of the density", "program": "our DFT code", "known_error": "In our tests on over 100 crystals, our DFT code's and VASP's mean charges of an element differed by 0.01 e in the median, and by about 0.3 e at most, in perchlorates, where our DFT code's match a calculation with all the electrons."}, "notes": ["Sites are numbered by element in the order of the structure's list, and are given only where an element's atoms differ by 0.05 e or more.", "A Bader charge is not an oxidation state: in a salt it's usually smaller, and in an alloy it also counts how the atoms share the space.", "Our own script averages the atoms' charges, and gives any maximum of the density on a bond between two like atoms of a non-metal or metalloid to those atoms.", "The values leave out spin–orbit coupling.", "The remaining notes are on the crystal's structure and ground state.", "The gap in r²SCAN+rVV10 is typically 20 to 30% too narrow, by our tests."], "values": {"mean_charges_e": {"Ba": 1.45, "Al": 2.18, "Sb": 1.06, "Se": -1.23}, "charges_of_unlike_sites_e": {"Se1": -1.42, "Se2": -1.0, "Se3": -1.23, "Se4": -1.07, "Se5": -1.44}, "mean_basin_volumes_Å3": {"Ba": 26.7, "Al": 6.7, "Sb": 23.0, "Se": 35.9}}, "structure": {"cell": {"a": 4.199, "b": 18.597, "c": 13.451}, "sites": [["Ba", "4a", 0, 0.1157, 0], ["Ba", "4a", 0, 0.1297, 0.3587], ["Al", "4a", 0, 0.4472, 0.2663], ["Sb", "4a", 0, 0.2039, 0.6548], ["Se", "4a", 0, 0.0251, 0.6747], ["Se", "4a", 0, 0.291, 0.0149], ["Se", "4a", 0, 0.3207, 0.3102], ["Se", "4a", 0, 0.3435, 0.6776], ["Se", "4a", 0, 0.494, 0.9211]], "relaxed_in": "r²SCAN+rVV10", "starting_structure": "a calculated one from the Alexandria database"}, "ground_state": {"method": "r²SCAN+rVV10", "program": "our DFT code", "energy_above_hull_meV_per_atom": 13, "magnetic_order": "none"}, "run_times": {"this_property": ["Our DFT code, r²SCAN+rVV10 single point with Bader charges (18 atoms, 80 k-points): 33 s on 16 vCPUs (AMD EPYC)."]}}